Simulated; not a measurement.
{"formula": "La2IrPd3Sn4", "space_group": "P-4m2", "property": "Mössbauer parameters", "of": {"nucleus": "119Sn"}, "method": {"name": "r²SCAN", "program": "dft", "known_error": "In our tests its isomer shifts missed 27 measured ones by 0.12 mm/s on average, and its splittings were typically a quarter off, and too large for tin(II)."}, "notes": ["The parameters are for atoms at rest. Velocities are for the γ ray of 23.87 keV. The splitting has the sign of eQVzz, for the excited level's tabulated quadrupole moment Q of −132 mb (Stone, IAEA, INDC(NDS)-0833, 2021). A site's number counts its element's sites in the structure's order.", "The isomer shift is against CaSnO₃ or SnO₂, from the density at the nucleus by a straight line that is fitted to the measured shifts of 27 sites. How well it ranks similar crystals hasn't been tested.", "Spin–orbit coupling is left out, which can move the gradients at and beside Ir and Sn. In our tests it moved some heavy elements' by next to nothing, and Bi's in Bi₂Se₃ by over half."], "structure": {"cell": {"a": 4.579, "c": 10.744}, "sites": [["La", "2g", 0, 0.5, 0.2428], ["Ir", "1a", 0, 0, 0], ["Pd", "1b", 0.5, 0.5, 0], ["Pd", "2g", 0, 0.5, 0.6314], ["Sn", "1c", 0.5, 0.5, 0.5], ["Sn", "1d", 0, 0, 0.5], ["Sn", "2g", 0, 0.5, 0.8747]], "relaxed_in": "r²SCAN", "starting_structure": "a calculated one from the Alexandria database"}, "values": {"sites": {"Sn1": {"isomer_shift_mm_per_s": 1.76, "quadrupole_splitting_mm_per_s": 1.14, "Vzz_1e21_V_per_m2": -13.8, "asymmetry": 0, "Vzz_axis": "along c"}, "Sn2": {"isomer_shift_mm_per_s": 1.77, "quadrupole_splitting_mm_per_s": 1.18, "Vzz_1e21_V_per_m2": -14.2, "asymmetry": 0, "Vzz_axis": "along c"}, "Sn3": {"isomer_shift_mm_per_s": 1.63, "quadrupole_splitting_mm_per_s": -0.47, "Vzz_1e21_V_per_m2": 5.53, "asymmetry": 0.41, "Vzz_axis": "at right angles to c"}}, "mean_isomer_shift_mm_per_s": 1.7}, "ground_state": {"method": "r²SCAN", "program": "dft", "energy_above_hull_meV_per_atom": 29, "magnetic_order": "none"}, "notes_on_the_results": {"notes": ["By Löwdin's projections, Sn1's valence shell holds 1.38 s and 2.80 p electrons, of which the p orbital along the axis of Vzz holds 1.07 electrons, and the two across it 0.86 each on average; Sn2's valence shell holds 1.38 s and 2.81 p electrons, of which the p orbital along the axis of Vzz holds 1.08 electrons, and the two across it 0.86 each on average; Sn3's valence shell holds 1.36 s and 2.89 p electrons, of which the p orbital along the axis of Vzz holds 0.95 electrons, and the two across it 0.97 each on average. These counts move charge from anions to cations, so they compare only between sites with like neighbours, and to about 0.03 electron. In our tests such counts followed large changes of a gradient, but not always those of about 10%. In a few test crystals an s electron was worth about +3.6 mm/s of shift, and a p electron −0.4."]}, "run_times": {"this_property": ["r²SCAN single point with electric field gradients (10 atoms, 1,690 k-points): 34 s on 16 vCPUs (AMD EPYC).", "r²SCAN single point with electric field gradients (10 atoms, 784 k-points): 55 s on 4 vCPUs (AMD EPYC).", "r²SCAN single point (10 atoms, 384 k-points): 46 s on 4 vCPUs (AMD EPYC).", "Together these used 16 vCPU-minutes."]}}